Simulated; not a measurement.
{"title": "Diffusion of Y through ZrN, by Zr vacancies", "series": ["Guests in ZrN, on the Zr site", "Y in conducting nitrides, on a metal's site"], "method": "Plane-wave PAW DFT in our DFT code, in a neutral periodic cell of the ideal crystal, of fixed size, at 0 K, with no zero-point energy or spin–orbit coupling. The learned potential PET-OMat-S 1.0 proposed starting structures, and gives none of the values. r²SCAN relaxed them with quicker settings: a 2×2×2 k-mesh, a smearing of 0.2 eV, coarser grids, larger cores for a host's late metals, and plane waves that fade out around 390 eV. r²SCAN's energies are single points at those structures, on a 6×6×6 mesh (interpolated from a coarser one) with that cutoff at 510 eV and a search for lower electronic and magnetic states, and are extrapolated from a smearing of 0.1 eV to none. PBEsol, RPBE and optB86b-vdW gave single points on the coarse mesh, with spin only where r²SCAN has moments and with those structures stretched to each one's own lattice, and take r²SCAN's correction for the mesh.", "search": "The potential found 3 forms and tried 27 paths between them. r²SCAN then made 4 relaxations, screened the saddles that could matter by single points, and made 5 climbing-image elastic bands, from bent starts. No saddle's vibrations were calculated. The search allows one vacancy, within 5.9 Å of the guest, and at most one host atom on a wrong site, so it leaves out clusters of vacancies. This is diffusion through the perfect lattice, while in a real film grain boundaries are often much faster.", "definitions": "The migration barrier is the highest saddle of the lowest path found on which the guest can travel without end, over the defect's lowest form. The pair has to travel as a whole, so the vacancy must also get round the guest, or leave it and come back. A binding energy is positive where the two attract. The activation energies are the highest saddle over the lone guest on its site, with and without the cost of making the vacancy, and hold at low temperature while few guests are paired. But where a vacancy costs less than the binding energy, most guests on these sites are paired in equilibrium, so the one with equilibrium vacancies counts from the pair, and equals the migration barrier. Clusters aren't allowed for. A guest that prefers another sort of site has to pay that difference too. A removed host atom goes to a reservoir at either of two limits. Each is where the host meets that pure element (hexagonal close-packed Zr; N₂ gas) or, if that comes first, where the other element's vacancies cost nothing. Each method has its own limits, which are named as in r²SCAN. These are outer bounds, which ignore antisites, the host's other compounds and any that the guest would form. A relaxation volume is by how much the defect would swell a free crystal, and directions are on the conventional cell's three axes.", "known_errors": "Against measurements, the main method's activation energies with equilibrium vacancies, taken at a pure element's chemical potential or midway between the two and not at these records' narrower limits, were 51% off on average (2.25 eV, and at worst 101% too high, for Mo in MoSi₂) for 10 cases in TiC, ZrC, NbC, NiAl, MoSi₂, TiSi₂, CoSi₂ and TiN, and 9 were too high. That misses our mark for the values. The other functionals erred alike. The cell's size and the search's limits explain a part. The rest, which wasn't tested, is probably that real samples are off stoichiometry, and diffuse by clusters of defects or along boundaries. So diffusion in a real film may be many decades faster. The barrier wasn't checked apart from the other terms. In tests, a final mesh 1.6 times as dense moved 9 barriers by 0.01 eV on average (0.4% of their size, and 0.03 eV at most), and 21 vacancies' formation energies by 0.03 eV on average (1.4% of their size, and 0.13 eV at most). Cells of twice the size moved 14 barriers by 0.09 eV on average (3.0% of their size, and 0.39 eV at most), and 12 vacancies' formation energies by 0.07 eV on average (2.3% of their size, and 0.29 eV at most). VASP in our DFT code's place moved 7 barriers by 0.01 eV on average (0.3% of their size, and 0.02 eV at most), and 4 vacancies' formation energies by 0.01 eV on average (0.3% of their size, and 0.02 eV at most). The search can miss a lower path or form. Of 53 routes that a test searched again, twice as hard and with other potentials, 4 ended with a saddle or a resting form over 0.1 eV lower, and 2 with one that much higher, by up to 23% of the barrier. Binding energies are less sure in proportion. The denser mesh moved 7 of them by 0.03 eV on average (9% of their size, and 0.06 eV at most), and the larger cells moved 10 by 0.04 eV (10%, and 0.14 eV at most).", "host": {"name": "ZrN", "structure": "rock salt", "space_group": "Fm-3m (225)", "r²SCAN lattice constants, Å": [4.586, 4.586, 4.586], "r²SCAN bulk modulus, GPa": 262, "supercell": "128 sites, at least 12.97 Å from their images", "formation energy, eV per atom": {"r²SCAN": -1.94, "PBEsol": -1.94, "RPBE": -1.54, "optB86b-vdW": -1.95}, "r²SCAN mean Bader charges, e": {"Zr": 1.98, "N": -1.98}, "r²SCAN chemical potentials, in eV from the pure elements'": {"Zr-rich (where N vacancies cost nothing)": {"Zr": -0.4, "N": -3.48}, "N-rich (where Zr vacancies cost nothing)": {"Zr": -2.62, "N": -1.26}}}, "values": {"migration barrier, eV": {"r²SCAN": 4.39, "PBEsol": 4.55, "RPBE": 4.09, "optB86b-vdW": 4.45}, "vacancy's formation energy, eV": {"against pure Zr": {"r²SCAN": 2.62, "PBEsol": 3.44, "RPBE": 2.42, "optB86b-vdW": 3.21}, "Zr-rich (where N vacancies cost nothing)": {"r²SCAN": 2.22, "PBEsol": 2.97, "RPBE": 1.97, "optB86b-vdW": 2.82}, "N-rich (where Zr vacancies cost nothing)": {"r²SCAN": 0.0, "PBEsol": 0.0, "RPBE": 0.0, "optB86b-vdW": 0.0}}, "activation energy with equilibrium vacancies, eV": {"Zr-rich (where N vacancies cost nothing)": {"r²SCAN": 6.57, "PBEsol": 7.49, "RPBE": 6.03, "optB86b-vdW": 7.23}, "N-rich (where Zr vacancies cost nothing)": {"r²SCAN": 4.39, "PBEsol": 4.55, "RPBE": 4.09, "optB86b-vdW": 4.45}}, "binding energy of the lowest pair, eV": {"r²SCAN": 0.03, "PBEsol": 0.03, "RPBE": 0.03, "optB86b-vdW": 0.03}, "activation energy at a fixed concentration of vacancies, eV": {"r²SCAN": 4.35, "PBEsol": 4.52, "RPBE": 4.06, "optB86b-vdW": 4.41}, "r²SCAN binding energy of a pair 5.62 Å apart, eV": 0.03, "the path's highest hop that moves the guest": {"in which": "the guest moves 3.08 Å", "its top over the lowest pair, eV": {"r²SCAN": 4.08, "PBEsol": 4.16, "RPBE": 3.8, "optB86b-vdW": 4.08}}, "directions": "That barrier is for travel in all three dimensions.", "agreement": "r²SCAN, PBEsol, RPBE and optB86b-vdW put the migration barrier from 4.09 to 4.55 eV, a spread of 10% of r²SCAN's value."}, "rates": {"about": "Each is log₁₀ of a rate in s⁻¹, as ν exp(−E/kT) with that functional's energy. ν is 5 THz, the frequency in a sine-shaped well of the limiting hop's r²SCAN height, length and mass. That leaves out the entropy and the number of equivalent hops, which can add two or more decades, and an error of 0.1 eV is 0.75 decades at 400 °C.", "one pair's passages over the highest saddle": {"100 °C": {"r²SCAN": -46.6, "PBEsol": -48.7, "RPBE": -42.6, "optB86b-vdW": -47.3}, "400 °C": {"r²SCAN": -20.1, "PBEsol": -21.4, "RPBE": -18.0, "optB86b-vdW": -20.6}, "800 °C": {"r²SCAN": -7.9, "PBEsol": -8.7, "RPBE": -6.5, "optB86b-vdW": -8.2}}}, "the lowest form, in r²SCAN": {"form": "The guest is on a site of Zr, 0.01 Å from its centre. Empty site: Zr (5.6 Å from the guest).", "guest's nearest atoms' distances, Å": {"N": [2.35, 2.35, 2.35, 2.35, 2.36, 2.36]}, "guest's Bader charge, e": 1.8, "guest's Bader volume, Å³": 11.9, "guest's moment, μB": 0.0, "relaxation volume, Å³": 0.9, "atoms around the guest (x y z from it, Å)": "N 0.00 2.35 0.01; N 2.35 0.00 0.01; N 0.00 0.00 2.35; N -0.01 -0.01 -2.35; N -2.36 0.00 -0.01; N 0.00 -2.36 -0.01; Zr 2.30 2.30 -0.06; Zr 0.00 2.30 -2.31; Zr 2.30 0.00 -2.30; Zr -2.31 2.30 -0.01; Zr -2.30 0.00 2.30; Zr 2.30 -2.31 -0.01; Zr 0.00 -2.30 2.30; Zr -2.31 -2.31 -0.01; Zr -2.31 0.00 -2.32; Zr 0.00 -2.31 -2.32; Zr 2.30 0.05 2.35; Zr 0.05 2.30 2.35"}, "the highest saddle, in r²SCAN": {"on a hop in which": "an atom of Zr moves 3.09 Å", "that atom's nearest atoms' distances, Å": {"N": [2.02, 2.02, 2.3, 2.32]}, "guest's nearest atoms' distances, Å": {"N": [2.31, 2.35, 2.35, 2.39, 2.39, 2.39]}, "guest's Bader charge, e": 1.83, "guest's Bader volume, Å³": 12.1, "guest's moment, μB": 0.0, "relaxation volume, Å³": 8.6, "atoms around the guest (x y z from it, Å)": "N 2.31 -0.01 -0.19; N -0.04 -2.35 -0.05; N -0.07 2.35 -0.12; N -2.39 -0.01 -0.07; N 0.01 0.07 2.39; N -0.06 -0.02 -2.39; Zr 2.24 -2.28 -0.03; Zr 2.26 2.28 -0.14; Zr -0.01 -2.30 2.25; Zr -0.23 2.42 2.11; Zr -2.35 -0.01 2.24; Zr 2.23 -0.02 -2.42; Zr -0.07 2.28 -2.37; Zr -2.35 -2.31 -0.06; Zr -2.38 2.29 -0.08; Zr -0.05 -2.32 -2.37; Zr -2.36 -0.01 -2.36"}, "path": {"about": "Energies here are r²SCAN's with the quicker settings, over form A, which is the lowest with the final ones. These hops can be repeated without end, and each round advances the guest by 1.62 Å along [1 -1 0] on average.", "forms": {"A": {"energy, eV": 0.0, "form": "The guest is on a site of Zr, 0.01 Å from its centre. Empty site: Zr (5.6 Å from the guest)."}, "B": {"energy, eV": 0.09, "form": "The guest is on a site of Zr, 0.08 Å from its centre. Empty site: Zr (3.2 Å from the guest)."}}, "hops": [{"from": "A", "to": "B", "in which": "an atom of Zr moves 3.09 Å", "top, eV": 4.48}, {"from": "B", "to": "B", "in which": "the guest moves 3.08 Å", "top, eV": 4.15}, {"from": "B", "to": "A", "in which": "an atom of Zr moves 3.09 Å", "top, eV": 4.48}]}, "run_times": ["r²SCAN relaxation of the perfect supercell, in our DFT code (128 atoms): 57 s on 16 vCPUs (AMD EPYC).", "r²SCAN single points at the full cutoff, on the fine mesh with a search for lower electronic states, and on the coarse mesh, in our DFT code, 2 runs (127 to 128 atoms): 792 to 1,172 s each on 16 vCPUs (AMD EPYC, Intel Xeon).", "single points in PBEsol, RPBE, optB86b-vdW, in our DFT code, 2 runs (127 to 128 atoms): 121 to 134 s each on 8 vCPUs (AMD EPYC).", "relaxations of a reference crystal or molecule in each functional, in our DFT code, 8 runs (2 atoms): 6 to 18 s each on 8 vCPUs (AMD EPYC).", "a search for forms and paths with the learned potential PET-OMat-S 1.0, which only proposes structures (127 atoms): 284 s on 8 vCPUs (AMD EPYC).", "a stretch of the search for the lowest path, which is many r²SCAN relaxations and elastic bands, in our DFT code (127 atoms): 94 s on one H100.", "r²SCAN single points at the full cutoff, on the fine mesh with a search for lower electronic states, and on the coarse mesh, in our DFT code, 6 runs (127 to 128 atoms): 33 to 39 s each on one H100.", "single points in PBEsol, RPBE, optB86b-vdW, in our DFT code, 2 runs (127 to 128 atoms): 12 to 34 s each on one H100.", "a search for single sites' forms with the learned potential PET-OMat-S 1.0, which only proposes structures, 2 runs (127 to 128 atoms): 85 to 369 s each on 4 vCPUs (AMD EPYC).", "r²SCAN relaxations of one site, in our DFT code, 2 runs (127 to 128 atoms): 60 to 125 s each on 8 vCPUs (AMD EPYC, Intel Xeon Platinum 8488C)."]}